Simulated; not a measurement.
{"formula": "Cs3B3O4(OH)4·2H2O", "space_group": "Cmc2_1", "property": "electric field gradients and quadrupole couplings", "method": {"name": "r²SCAN", "program": "dft", "known_error": "In our tests on 74 crystals, 83 quadrupole couplings of various elements lay typically 10% from the measured ones, and within 25% four times in five, though small ones can be far off."}, "notes": ["The gradients are for atoms at rest. Vzz is the tensor's principal value of largest size. A coupling is the size of eQVzz/h, for the isotope's tabulated quadrupole moment Q (Stone, IAEA, INDC(NDS)-0833, 2021). A site's number counts its element's sites in the structure's order.", "Our tests had no ²H. Where water or a CH₃, NH₃ or NH₄ group turns, a measured coupling is an average, and can be far smaller.", "The remaining notes are on the crystal's structure and ground state.", "The gap in r²SCAN is typically 20 to 30% too narrow, by our tests."], "caution": "Some of these results are doubtful; see the notes after them.", "values": {"sites": {"Cs1": {"Vzz_1e21_V_per_m2": -14.7, "asymmetry": 0.13, "isotope": "133Cs", "quadrupole_coupling_size_MHz": 1.22, "highest_NQR_line_MHz": 0.262}, "Cs2": {"Vzz_1e21_V_per_m2": 10.1, "asymmetry": 0.71, "isotope": "133Cs", "quadrupole_coupling_size_MHz": 0.834, "highest_NQR_line_MHz": 0.169}, "H1": {"Vzz_1e21_V_per_m2": 3.83, "asymmetry": 0.06, "isotope": "2H", "quadrupole_coupling_size_MHz": 0.265, "highest_NQR_line_MHz": 0.202}, "H2": {"Vzz_1e21_V_per_m2": 2.65, "asymmetry": 0.13, "isotope": "2H", "quadrupole_coupling_size_MHz": 0.183, "highest_NQR_line_MHz": 0.143}, "H3": {"Vzz_1e21_V_per_m2": 3.35, "asymmetry": 0.1, "isotope": "2H", "quadrupole_coupling_size_MHz": 0.231, "highest_NQR_line_MHz": 0.18}, "H4": {"Vzz_1e21_V_per_m2": 3.77, "asymmetry": 0.07, "isotope": "2H", "quadrupole_coupling_size_MHz": 0.261, "highest_NQR_line_MHz": 0.2}, "B1": {"Vzz_1e21_V_per_m2": 2.5, "asymmetry": 0.39, "Vzz_axis": "at 90° to its shortest bond (to O)", "isotope": "11B", "quadrupole_coupling_size_MHz": 2.46, "highest_NQR_line_MHz": 1.26}, "B2": {"Vzz_1e21_V_per_m2": -0.37, "asymmetry": 0.49, "Vzz_axis": "towards a neighbouring O", "isotope": "11B", "quadrupole_coupling_size_MHz": 0.366, "highest_NQR_line_MHz": 0.19}, "O1": {"Vzz_1e21_V_per_m2": 9.1, "asymmetry": 0.79, "isotope": "17O", "quadrupole_coupling_size_MHz": 5.63, "highest_NQR_line_MHz": 1.54}, "O2": {"Vzz_1e21_V_per_m2": -5.12, "asymmetry": 0.68, "isotope": "17O", "quadrupole_coupling_size_MHz": 3.17, "highest_NQR_line_MHz": 0.885}, "O3": {"Vzz_1e21_V_per_m2": 8.2, "asymmetry": 0.15, "isotope": "17O", "quadrupole_coupling_size_MHz": 5.08, "highest_NQR_line_MHz": 1.52}, "O4": {"Vzz_1e21_V_per_m2": 13.0, "asymmetry": 0.68, "isotope": "17O", "quadrupole_coupling_size_MHz": 8.03, "highest_NQR_line_MHz": 2.24}, "O5": {"Vzz_1e21_V_per_m2": -12.6, "asymmetry": 0.85, "isotope": "17O", "quadrupole_coupling_size_MHz": 7.82, "highest_NQR_line_MHz": 2.12}, "O6": {"Vzz_1e21_V_per_m2": 11.9, "asymmetry": 0.81, "isotope": "17O", "quadrupole_coupling_size_MHz": 7.38, "highest_NQR_line_MHz": 2.01}}}, "structure": {"cell": {"a": 14.458, "b": 8.023, "c": 9.829}, "sites": [["Cs", "4a", 0, 0.1083, 0], ["Cs", "8b", 0.2097, 0.4539, 0.024], ["H", "8b", 0.0701, 0.2725, 0.53], ["H", "8b", 0.1025, 0.2463, 0.7471], ["H", "8b", 0.1537, 0.0725, 0.7658], ["H", "8b", 0.2193, 0.2069, 0.2587], ["B", "4a", 0, 0.4974, 0.7512], ["B", "8b", 0.0856, 0.2416, 0.32], ["O", "4a", 0, 0.159, 0.2901], ["O", "4a", 0, 0.3408, 0.6988], ["O", "8b", 0.0827, 0.4206, 0.2795], ["O", "8b", 0.1135, 0.225, 0.4652], ["O", "8b", 0.1593, 0.1922, 0.785], ["O", "8b", 0.1597, 0.1555, 0.2399]], "relaxed_in": "r²SCAN", "starting_structure": "a guess, made by putting other elements into another crystal's structure, and relaxing or resizing it with learned potentials"}, "ground_state": {"method": "r²SCAN", "program": "dft", "energy_above_hull_meV_per_atom": 0, "magnetic_order": "none"}, "notes_on_the_results": {"notes": ["By Löwdin's projections, B1's p orbital along the axis of Vzz holds 0.56 electrons, and the two across it 0.63 each on average; B2's p orbital along the axis of Vzz holds 0.59 electrons, and the two across it 0.58 each on average. These counts move charge from anions to cations, so they compare only between sites with like neighbours, and to about 0.03 electron. In our tests an imbalance of under 0.2 electron followed the gradient poorly.", "Where the asymmetry is near 1, Vzz's sign and axis say little."]}, "run_times": {"this_property": ["r²SCAN single point with electric field gradients (48 atoms, 72 k-points): 22 s on 16 vCPUs (Intel Xeon).", "r²SCAN single point (48 atoms, 72 k-points): 42 s on 16 vCPUs (Intel Xeon).", "Together these used 17 vCPU-minutes."]}}